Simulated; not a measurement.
{"formula": "CrCl2F", "space_group": "Immm", "property": "effective masses", "method": {"name": "r²SCAN+U+rVV10 without spin–orbit coupling or phonons, as the bare bands' conductivity masses, averaged over each edge's carriers at 300 K", "program": "The DFT code and BoltzTraP2 26.3.1", "known_error": "We have no test on magnets, whose masses depend strongly on the functional and the U."}, "notes": ["The layers lie in the ab plane.", "A carrier's mass is the harmonic mean over directions.", "The distance to the next band is the least at one k-point, among the states within 0.1 eV of the edge.", "The masses are averaged over magnetic domains.", "The moments are held in their order, which a real crystal may have lost at 300 K. Another order, even of nearly the same energy, can halve or double a heavy mass.", "These masses can depend strongly on the U, and with the same U two codes differed by a quarter in one of our tests. Real carriers in such a crystal may hop as small polarons, which are left out.", "The remaining notes are on the crystal's structure and ground state.", "In our tests on five chlorides and bromides, the gap in r²SCAN with a U was up to 1.5 eV too narrow. We have tested no fluoride, whose gap may be several eV too narrow.", "r²SCAN+U+rVV10 can choose the wrong magnetic order, or give one to a crystal that really has none."], "values": {"electron_mass_mₑ": 1.8, "electron_masses_by_direction_mₑ": {"along a": 0.8, "along c": 2.7, "along b": 25}, "electron_mass_within_layers_mₑ": 1.6, "electron_density_of_states_mass_mₑ": 6.2, "effective_density_of_conduction_states_at_300_K_per_cm3": 3.8e+20, "distance_to_the_next_conduction_band_of_its_spin_eV": 0.21, "hole_mass_mₑ": 2.6, "hole_masses_by_direction_mₑ": {"along b": 1.8, "along a": 3.0, "along c": 3.8}, "hole_mass_within_layers_mₑ": 2.2, "hole_density_of_states_mass_mₑ": 2.9, "effective_density_of_valence_states_at_300_K_per_cm3": 1.3e+20, "distance_to_the_next_valence_band_of_its_spin_eV": 0.56}, "structure": {"cell": {"a": 3.397, "b": 3.817, "c": 11.604}, "sites": [["Cr", "2a", 0, 0, 0], ["Cl", "4j", 0.5, 0, 0.1397], ["F", "2d", 0.5, 0, 0.5]], "relaxed_in": "r²SCAN+U+rVV10 (U = 1 eV on Cr)", "starting_structure": "a calculated one from the Alexandria database"}, "ground_state": {"method": "r²SCAN+U+rVV10", "program": "dft", "energy_above_hull_meV_per_atom": 20, "magnetic_order": "antiferromagnetic"}, "notes_on_the_results": {"notes": ["The magnetic cell is twice as large as the crystal's primitive cell. That folds the bands, so the next band can be the same one, brought from another wavevector."]}, "run_times": {"this_property": ["r²SCAN+U+rVV10 single point with band energies, 6 runs (8 atoms, 288 k-points, spin-polarised): from 8 s (bands at 1 k-point) to 43 s (bands at 320 k-points) on 16 vCPUs (Intel Xeon), summing to 2.1 min.", "BoltzTraP2, band interpolation and Boltzmann transport (8 atoms, 8 bands, 633 irreducible k-points): 9 s on 4 vCPUs (AMD EPYC).", "Together these used 34 vCPU-minutes."]}}